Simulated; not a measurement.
{"title": "HF breaking the Si–O back bond of (*O)₃Si(OSi(CH₃)₃), with NH₃ as the proton's relay, on amorphous SiO₂ with 2.1 OSiMe₃ and 2.1 OH per nm², at site 1", "sort": "cleavage of a back bond", "process": "chemical etching, by neutral molecules or atoms in a vacuum, with no ions, light or solvent", "equation": "(*O)₃Si(OSi(CH₃)₃) + HF(g) + NH₃(g) → (*O)₂SiF(OSi(CH₃)₃) + *OH + NH₃(g)", "notation": "A star marks an atom that is bound to the rest of the solid, a dot a dangling bond, and (g) one molecule or atom in the gas.", "surface": "amorphous SiO₂ with 2.1 OSiMe₃ and 2.1 OH per nm². The values are those of this slab's site 1 alone, and a glass's other sites can differ widely, even with the same formula.", "molecules": ["HF, hydrogen fluoride", "NH₃, ammonia"], "series": [{"series": "A molecule breaks one of a surface atom's bonds (the etchant: HF; the surface: amorphous SiO₂ with 2.1 OSiMe₃ and 2.1 OH per nm²; the site: 1; the bond: to *O (a back bond); the atom's end groups: (OSi(CH₃)₃); the atom's bonds to the solid: 3)", "what_changes": "the proton's relay", "here": "NH₃"}], "method": {"slab": "The slab was cut from a glass that the learned potential PET-MAD-S 1.6 quenched from the melt, and that r²SCAN+rVV10 relaxed to zero stress. Its lower part is held, and the cut bonds there are capped with H or OH. That potential chose which silanols to condense, and annealed the top, and r²SCAN+rVV10 then chose among several forms. SiMe₃ took the place of H in half of the silanols. For this record DFT relaxed all but the 34 held atoms of the slab's 137 (Si₃₂C₉H₃₆O₆₀), in a periodic cell of 12.05 by 12.04 Å at 91° (1.45 nm²) that is 30 Å high. The cell's sides and the held atoms' places were set beforehand, with our DFT code, another plane-wave PAW code.", "dft": "Plane-wave PAW DFT in VASP 6.6.1, with a cutoff of 500 eV, the Γ point alone, Gaussian smearing of 0.01 eV and a dipole correction. Each gas is one molecule in a box, at the same cutoff. The PAW datasets are VASP's C_GW_new, F_GW_new, H_GW, N_GW_new, O_GW_new and Si, whose projectors are applied in real space on slabs. Structures were converged on r²SCAN+rVV10's own forces, to 0.03 eV/Å unless a doubt says otherwise, by our optimiser, in which a learned potential only chooses the next point. Each energy is then a single point from a fresh start, with its total moment held at a whole number. Where a closed shell on a slab had orbitals that polarise easily, or a narrow gap, a start with opposed moments was tried too, and a triplet if that won, if the gap was narrow or, in r²SCAN+rVV10, if one atom had filled and empty levels close together. A molecule with a small gap was tried at other total moments. Other methods began from r²SCAN+rVV10's moments, and on a slab kept an open shell's total. The lowest state is given, and that search can miss a lower one. The values in HSE06-D3(BJ), rev-vdW-DF2 and RPBE are such single points on r²SCAN+rVV10's structures, and not those methods' own minima or saddles. RPBE has no dispersion term, so can put a state that dispersion binds, as it does a large adsorbed molecule, far too high. Short launches in RPBE start each run, seed its spins, and print the charges of r²SCAN+rVV10's orbitals, which they then hold still. Their energies and forces, of which VASP can warn, aren't used. HSE06's exact exchange is on VASP's coarser grid (PRECFOCK = Fast), which by an estimate puts about 1% of such cases off by 0.02 to 0.05 eV, or over 10% of a small value.", "search": "Paths were searched with the potential PET-MAD (PET-MAD-S 1.6, learned from r²SCAN without spin), with D3(BJ) added. From 3 choices of reacting atoms it relaxed 179 poses with the bonds half made, tried to climb from 29 of them to saddles, and drove the bonds from 16 other starts, and found 5 paths, repeats included. 4 of the lowest paths were then tried in DFT. The record gives one that runs downhill from the gas if there is one, and otherwise the lowest, preferring those without side reactions. Each saddle has a negative curvature in DFT, and was followed down on both sides. A lower path, or another reaction altogether, may exist. Any barrier between the gas and the path's start wasn't searched for in DFT. Beside those counts, a second search from 40 new starts, with another learned potential, offered DFT two further paths. The path that is given came from it. The lowest product was also sought by a second search, from new starts. Adsorbed forms were then sought again, by 236 relaxations on PET-MAD, this time also keeping those in which a proton passes to a base. DFT relaxed 1 of the new forms, which gave the adsorbed complex.", "clusters": "A value “on a cluster” is the slab's in HSE06-D3(BJ), plus the named method's less HSE06-D3(BJ)'s on H10FNO4Si2, which is cut from each structure around the reacting atoms, with H on its 6 cut bonds. A gas is its own cluster. Those runs are PySCF's, all-electron and scalar-relativistic (X2C), with density fitting and no counterpoise correction. The functionals are in x2c-TZVPPall with added diffuse functions, and the VV10 and rVV10 terms are evaluated on densities that were converged without them. CCSD(T) is on restricted Hartree–Fock orbitals in x2c-TZVPPall, with a frozen core, and without the empty natural orbitals that MP2 and HSE06 hardly fill. MP2 adds those orbitals and the step to x2c-QZVPPall with diffuse functions, without extrapolating. Whatever the cluster leaves out, such as most of a molecule's binding by dispersion, stays the hybrid's. As a test of the cut, the change from r²SCAN+rVV10 to HSE06-D3(BJ) in the barrier differs by 0.02 eV between cluster and slab, or 2% of that value. In six steps of deposition, ωB97M-V's values on a cluster lay a mean 0.07 eV (6%) from its values on the whole slab in our DFT code, mostly binding more, and 0.19 eV (25%) for one adsorption.", "zero_point_terms": "They are harmonic, from the vibrations of 12 atoms at and around the reacting bonds, with all the others held. DFT's are from central differences of 0.03 Å, which soften the turning of an X–H, so that a free H₂'s or HF's reads up to about 200i cm⁻¹. "}, "known_errors": ["Where 17 saddles from the same search were set against experiments, mostly for small molecules on silicon and metals, r²SCAN+rVV10's energy from the gas was off by 0.38 eV on average (70% of their mean size), and too low in 16. Against seven measured activation energies of eliminations from silanes, halodisilanes and germanes in the gas, r²SCAN+rVV10 with zero-point terms was off by 0.18 eV on average (8%), and missed our mark on the changes between like reactions (0.28 eV off, or about 100% of their mean size). On those molecules ωB97M-V (7%) and CCSD(T) (5%) met our marks. The highest step of one atom's removal didn't predict the measured activation energies of eight whole etches of Si and SiO₂, and missed our mark. Three of those, all by halogens or their atoms, had a stage for which no path to a stable product was found, and the other five were off by 0.8 eV on average (about 80%). These checks, and any counts of repeated searches, are from calculations in our DFT code, another code. The quickest 26 of 28 steps that were searched afresh in both codes had the same sort of outcome, though in one a search found only a part of the path. Their r²SCAN+rVV10 barriers and other energies differed by a mean 0.018 eV (under 2%), and by at most 0.05 eV but for two reaction energies (0.13 and 0.28 eV), whose searches probably found different products. The other 2 weren't compared.", "In a random 44 steps with a whole barrier, a harder search from another seed moved that by a mean 0.04 eV (3%), and lowered no highest saddle by over 0.05 eV, but in two it found only a barrier 0.3 or 0.5 eV (5 or 48%) higher. Of eight with a partial or stray path, it lowered one by 1.05 eV (75% of those barriers' mean). Of 11 with no barrier, it gave a saddle in one. ", "Energies are electronic ones, extrapolated to no smearing, with no zero-point, thermal or entropy terms and no spin–orbit coupling. They hold for this slab and coverage, and the slab's size wasn't varied for this case.", "A lower adsorbed form may still lie nearby. "], "doubts": ["This is one patch of 1.5 nm² of one glass, whose sites differ from each other and from other patches'. It has strained small rings, and hollows about 5 Å deep."], "reacting_bonds": {"mechanism_searched": "The reacting Si atom gains F, and the O atom from which it parts gains H. The proton goes by way of NH₃, which takes it and gives up one of its own.", "site_and_mechanism": "by a relay", "bonds_to_form": ["Si79–F138", "N140–H139", "O70–H141"], "bonds_to_break": ["F138–H139", "N140–H141", "Si79–O70"]}, "outcome": "Two saddles were found on the path. The step's largest rise is from the adsorbed complex to the products apart.", "values": [{"quantity": "barrier", "definition": "The energy of saddle 2 less that of the adsorbed complex. It's the path's largest rise from a minimum to a later saddle. The path itself starts 0.30 eV above the latter, and no barrier between those two was calculated.", "eV": {"r²SCAN+rVV10": 0.86, "CCSD(T) on a cluster": 0.91, "HSE06-D3(BJ)": 0.96, "rev-vdW-DF2": 0.88, "RPBE": 1.02, "ωB97M-V on a cluster": 0.86}, "agreement": "The slab's 3 methods with dispersion span 0.10 eV, or 12% of r²SCAN+rVV10's value.", "zero_point_term_to_add_eV": {"r²SCAN+rVV10": 0.0}}, {"quantity": "saddle's energy from the gas", "definition": "The energy of saddle 2 less that of the reactants apart. It's negative where the saddle lies below the gas's level.", "eV": {"r²SCAN+rVV10": -0.69, "CCSD(T) on a cluster": -0.33, "HSE06-D3(BJ)": -0.44, "rev-vdW-DF2": -0.57, "RPBE": 0.59, "ωB97M-V on a cluster": -0.45}, "agreement": "The slab's 3 methods with dispersion agree on the sign, and span 0.25 eV, or 36% of r²SCAN+rVV10's value. RPBE, without dispersion, has the opposite sign to r²SCAN+rVV10.", "zero_point_term_to_add_eV": {"r²SCAN+rVV10": 0.16}}, {"quantity": "reverse barrier", "definition": "The energy of saddle 2 less that of the path's end. It's the largest such rise on the way back from the path's end.", "eV": {"r²SCAN+rVV10": 0.22, "CCSD(T) on a cluster": 0.31, "HSE06-D3(BJ)": 0.27, "rev-vdW-DF2": 0.21, "RPBE": 0.49, "ωB97M-V on a cluster": 0.24}, "agreement": "The slab's 3 methods with dispersion span 0.06 eV, or 27% of r²SCAN+rVV10's value.", "zero_point_term_to_add_eV": {"r²SCAN+rVV10": -0.01}}, {"quantity": "largest rise", "definition": "Each method's own largest rise from one state to a later one, between the reactants and the products, among the states that it calculated. In r²SCAN+rVV10 it's from the adsorbed complex to the products apart. In r²SCAN+rVV10 its surface after the step lies 1.28 eV above the lowest product found, so a better way to the gas may need up to that much less.", "eV": {"r²SCAN+rVV10": 1.3, "CCSD(T) on a cluster": 1.17, "HSE06-D3(BJ)": 1.33, "rev-vdW-DF2": 1.32, "RPBE": 1.02, "ωB97M-V on a cluster": 1.21}, "agreement": "The slab's 3 methods with dispersion span 0.03 eV, or 2% of r²SCAN+rVV10's value.", "zero_point_term_to_add_eV": {"r²SCAN+rVV10": -0.07}}, {"quantity": "adsorption energy", "definition": "The energy of the adsorbed complex less that of the reactants apart. It's negative where the gas binds, before it reacts. Only places near the reacting sites were searched.", "eV": {"r²SCAN+rVV10": -1.55, "CCSD(T) on a cluster": -1.24, "HSE06-D3(BJ)": -1.41, "rev-vdW-DF2": -1.45, "RPBE": -0.43, "ωB97M-V on a cluster": -1.31}, "agreement": "The slab's 3 methods with dispersion agree on the sign, and span 0.14 eV, or 9% of r²SCAN+rVV10's value. RPBE, without dispersion, has the same sign as r²SCAN+rVV10.", "zero_point_term_to_add_eV": {"r²SCAN+rVV10": 0.15}}, {"quantity": "reaction energy", "definition": "The energy of the products apart less that of the reactants apart. It's negative where the step releases energy. The surface after was relaxed from this path's end, and may not be in its lowest form.", "eV": {"r²SCAN+rVV10": -0.25, "CCSD(T) on a cluster": -0.07, "HSE06-D3(BJ)": -0.07, "rev-vdW-DF2": -0.14, "RPBE": 0.36, "ωB97M-V on a cluster": -0.1}, "agreement": "The slab's 3 methods with dispersion agree on the sign, and span 0.18 eV, or 72% of r²SCAN+rVV10's value. RPBE, without dispersion, has the opposite sign to r²SCAN+rVV10.", "zero_point_term_to_add_eV": {"r²SCAN+rVV10": 0.09}}, {"quantity": "reaction energy to the lowest product found", "definition": "The same equation's energy, to the lowest product of a separate search over sites and conformers, which a learned potential proposed and DFT relaxed. No path to that product was calculated. This case's series take this value. Its route or site: by a relay. In it O68 is bonded to H141 and Si62; Si79 is bonded to F138, O96, O80 and O70; F138 is bonded to Si79; H141 is bonded to O68.", "eV": {"r²SCAN+rVV10": -1.53, "HSE06-D3(BJ)": -1.4, "rev-vdW-DF2": -1.42, "RPBE": -1.63}, "agreement": "The slab's 3 methods with dispersion agree on the sign, and span 0.13 eV, or 8% of r²SCAN+rVV10's value. RPBE, without dispersion, has the same sign as r²SCAN+rVV10."}, {"quantity": "reaction energy before anything leaves", "definition": "The energy of the path's end less that of the reactants apart.", "eV": {"r²SCAN+rVV10": -0.9, "CCSD(T) on a cluster": -0.65, "HSE06-D3(BJ)": -0.72, "rev-vdW-DF2": -0.78, "RPBE": 0.1, "ωB97M-V on a cluster": -0.7}, "agreement": "The slab's 3 methods with dispersion agree on the sign, and span 0.18 eV, or 20% of r²SCAN+rVV10's value. RPBE, without dispersion, has the opposite sign to r²SCAN+rVV10.", "zero_point_term_to_add_eV": {"r²SCAN+rVV10": 0.17}}, {"quantity": "desorption energy of what leaves", "definition": "The energy of the products apart less that of the path's end. It includes the surface's relaxation afterwards, and no barrier to it was searched for. In r²SCAN+rVV10 its surface after the step lies 1.28 eV above the lowest product found, so a better way to the gas may need up to that much less.", "eV": {"r²SCAN+rVV10": 0.65, "CCSD(T) on a cluster": 0.58, "HSE06-D3(BJ)": 0.64, "rev-vdW-DF2": 0.65, "RPBE": 0.26, "ωB97M-V on a cluster": 0.6}, "agreement": "The slab's 3 methods with dispersion agree on the sign, and span 0.01 eV, or 2% of r²SCAN+rVV10's value. RPBE, without dispersion, has the same sign as r²SCAN+rVV10.", "zero_point_term_to_add_eV": {"r²SCAN+rVV10": -0.08}}], "notes": ["Where two minima follow each other on the path, the saddle between them wasn't located. They can differ in conformation or in bonding.", "No rate is given, since the barrier or the vibrations that were calculated don't support one."], "states": {"about": "All of these are r²SCAN+rVV10's, unless a key names another method. An atom's number is its place in the cell, and a bonded neighbour is any atom within about 1.3 times the sum of the covalent radii, which at a saddle can be a mere contact. Energies count from the surface before the step, with any arriving gas far away. An imaginary wavenumber is from DFT's curvature along a direction that the optimiser's model gave, so its size is roughly a lower limit. Stiff vibrations are the harmonic ones above 1300 cm⁻¹, of the atoms around the reacting bonds alone. A slab's gap and edges are those of the whole thin slab at its k-points, surface states and underside included, so they aren't the material's own. Where a molecule has no bound empty level, its LUMO is a state of its box. The dipole is the whole cell's, and is positive where its positive end is on top. Bader's charges are from VASP's smooth valence density, in basins that critic2 found, and in tests lay up to 0.23 e from those of our DFT code (about 6% of Si's, and 10% of H's). ", "in_order": [{"state": "the surface before the step", "is": "a minimum", "lengths_Å": {"Si79–O70": 1.61}, "bonded_neighbours_Å": {"O70": "Si79 1.61, Si72 1.63", "Si79": "O96 1.59, O70 1.61, O80 1.65, O68 1.65"}, "bader_charges_e": {"O70": -1.62, "Si79": 3.23}, "gap_eV": {"r²SCAN+rVV10": 5.6, "HSE06-D3(BJ)": 6.5}, "band_edges_from_the_vacuum_eV": {"r²SCAN+rVV10": {"highest_filled": -7.0, "lowest_empty": -1.4}, "HSE06-D3(BJ)": {"highest_filled": -7.68, "lowest_empty": -1.18}}, "dipole_e_Å": -0.09, "angles_deg": {"Si79–O70–Si72": 132}}, {"state": "the first arriving gas", "is": "a molecule of HF", "lengths_Å": {"F138–H139": 0.92}, "stiff_vibrations_per_cm": [4055], "bonded_neighbours_Å": {"F138": "H139 0.92", "H139": "F138 0.92"}, "bader_charges_e": {"F138": -0.77, "H139": 0.77}, "homo_lumo_gap_eV": {"r²SCAN+rVV10": 9.72, "HSE06-D3(BJ)": 10.73}}, {"state": "the second arriving gas", "is": "a molecule of NH₃", "lengths_Å": {"N140–H141": 1.01}, "stiff_vibrations_per_cm": [1663, 1665, 3449, 3570, 3574], "bonded_neighbours_Å": {"N140": "H142 1.01, H141 1.01, H143 1.01", "H141": "N140 1.01"}, "bader_charges_e": {"N140": -1.23, "H141": 0.41}, "homo_lumo_gap_eV": {"r²SCAN+rVV10": 6.21, "HSE06-D3(BJ)": 6.75}}, {"state": "the adsorbed complex", "is": "a minimum off the path, the lowest that was found with the gas whole, which may lie at another site", "energy_eV": -1.55, "lengths_Å": {"N140–H139": 1.36, "F138–H139": 1.08, "N140–H141": 1.02, "F138–H93": 1.62, "H143–O63": 2.05}, "stiff_vibrations_per_cm": [1374, 1395, 1562, 1648, 1675, 3403, 3506, 3544], "bonded_neighbours_Å": {"O63": "Si48 1.63, Si74 1.66", "H93": "O92 0.99", "F138": "H139 1.08", "H139": "F138 1.08, N140 1.36", "N140": "H141 1.02, H142 1.02, H143 1.02, H139 1.36", "H141": "N140 1.02", "H143": "N140 1.02"}, "bader_charges_e": {"O63": -1.62, "H93": 0.71, "F138": -0.8, "H139": 0.67, "N140": -1.3, "H141": 0.48, "H143": 0.48, "sum over the atoms from the gas": 0.01}, "gap_eV": {"r²SCAN+rVV10": 5.5, "HSE06-D3(BJ)": 6.41}, "dipole_e_Å": -0.19}, {"state": "the path's start", "is": "a minimum", "energy_eV": -1.25, "lengths_Å": {"Si79–F138": 3.0, "N140–H139": 1.49, "O70–H141": 3.22, "F138–H139": 1.02, "N140–H141": 1.02, "Si79–O70": 1.62}}, {"state": "saddle 1", "is": "a saddle", "energy_eV": -1.14, "lengths_Å": {"Si79–F138": 2.24, "N140–H139": 1.23, "O70–H141": 2.99, "F138–H139": 1.19, "N140–H141": 1.02, "Si79–O70": 1.63}, "angles_deg": {"H139–F138–Si79": 112, "O70–Si79–F138": 79, "F138–H139–N140": 176, "H141–N140–H139": 112, "N140–H141–O70": 76, "Si79–O70–H141": 120}, "stiff_vibrations_per_cm": [1355, 1482, 1537, 1679, 1696, 3328, 3452, 3552], "bonded_neighbours_Å": {"O70": "Si72 1.62, Si79 1.63", "Si79": "O96 1.62, O70 1.63, O80 1.64, O68 1.71, F138 2.24", "F138": "H139 1.19, Si79 2.24", "H139": "F138 1.19, N140 1.23", "N140": "H143 1.01, H141 1.02, H142 1.03, H139 1.23", "H141": "N140 1.02"}, "bader_charges_e": {"O70": -1.62, "Si79": 3.24, "F138": -0.81, "H139": 0.64, "N140": -1.3, "H141": 0.49}, "gap_eV": {"r²SCAN+rVV10": 5.64, "HSE06-D3(BJ)": 6.41}, "dipole_e_Å": 0.33}, {"state": "intermediate 1", "is": "a minimum", "energy_eV": -1.3, "lengths_Å": {"Si79–F138": 1.78, "N140–H139": 1.06, "O70–H141": 2.99, "F138–H139": 1.63, "N140–H141": 1.03, "Si79–O70": 1.67}}, {"state": "intermediate 2", "is": "a minimum", "energy_eV": -1.19, "lengths_Å": {"Si79–F138": 1.71, "N140–H139": 1.02, "O70–H141": 1.78, "F138–H139": 2.97, "N140–H141": 1.05, "Si79–O70": 1.7}}, {"state": "saddle 2", "is": "a saddle", "energy_eV": -0.69, "lengths_Å": {"Si79–F138": 1.6, "N140–H139": 1.01, "O70–H141": 1.06, "F138–H139": 3.5, "N140–H141": 1.53, "Si79–O70": 2.22}, "angles_deg": {"H139–F138–Si79": 101, "O70–Si79–F138": 78, "F138–H139–N140": 84, "H141–N140–H139": 113, "N140–H141–O70": 170, "Si79–O70–H141": 112}, "stiff_vibrations_per_cm": [1402, 1638, 1663, 2157, 3413, 3522, 3572], "bonded_neighbours_Å": {"O70": "H141 1.06, Si72 1.64, Si79 2.22", "Si79": "F138 1.60, O96 1.65, O80 1.65, O68 1.70, O70 2.22", "F138": "Si79 1.60", "H139": "N140 1.01", "N140": "H139 1.01, H142 1.02, H143 1.02", "H141": "O70 1.06"}, "bader_charges_e": {"O70": -1.51, "Si79": 3.24, "F138": -0.85, "H139": 0.44, "N140": -1.28, "H141": 0.65}, "gap_eV": {"r²SCAN+rVV10": 5.38, "HSE06-D3(BJ)": 6.27}, "dipole_e_Å": 0.12}, {"state": "the path's end", "is": "a minimum", "energy_eV": -0.9, "lengths_Å": {"Si79–F138": 1.57, "N140–H139": 1.01, "O70–H141": 1.01, "F138–H139": 3.84, "N140–H141": 1.67, "Si79–O70": 3.26}, "stiff_vibrations_per_cm": [1639, 1661, 2859, 3424, 3542, 3581], "bonded_neighbours_Å": {"O70": "H141 1.01, Si72 1.61", "Si79": "F138 1.57, O96 1.60, O80 1.64, O68 1.67", "F138": "Si79 1.57", "H139": "N140 1.01", "N140": "H139 1.01, H142 1.01, H143 1.02", "H141": "O70 1.01"}, "bader_charges_e": {"O70": -1.51, "Si79": 3.24, "F138": -0.84, "H139": 0.43, "N140": -1.27, "H141": 0.67}, "gap_eV": {"r²SCAN+rVV10": 5.62, "HSE06-D3(BJ)": 6.61}, "dipole_e_Å": 0.19}, {"state": "the surface after the step", "is": "a minimum", "lengths_Å": {"Si79–F138": 1.57, "O70–H141": 0.96, "Si79–O70": 3.41}, "stiff_vibrations_per_cm": [3840], "bonded_neighbours_Å": {"O70": "H141 0.96, Si72 1.64", "Si79": "F138 1.57, O96 1.59, O80 1.64, O68 1.67", "F138": "Si79 1.57", "H141": "O70 0.96"}, "bader_charges_e": {"O70": -1.47, "Si79": 3.24, "F138": -0.84, "H141": 0.67}, "gap_eV": {"r²SCAN+rVV10": 5.75, "HSE06-D3(BJ)": 6.62}, "band_edges_from_the_vacuum_eV": {"r²SCAN+rVV10": {"highest_filled": -7.06, "lowest_empty": -1.31}, "HSE06-D3(BJ)": {"highest_filled": -7.72, "lowest_empty": -1.1}}, "dipole_e_Å": 0.01}, {"state": "the leaving gas", "is": "a molecule of NH₃", "lengths_Å": {"N140–H139": 1.01}, "stiff_vibrations_per_cm": [1661, 1662, 3443, 3564, 3565], "bonded_neighbours_Å": {"H139": "N140 1.01", "N140": "H143 1.01, H142 1.01, H139 1.01"}, "bader_charges_e": {"H139": 0.39, "N140": -1.2}, "homo_lumo_gap_eV": {"r²SCAN+rVV10": 6.21, "HSE06-D3(BJ)": 6.76}}]}, "structures": {"about": "Positions in Å of the reacting groups and the atoms that hold them, with the vacuum along +z. The minima and saddles are r²SCAN+rVV10's. The slab is periodic in its plane, so two bonded atoms may be printed a cell apart.", "the path's start": "O68 11.67 6.21 13.32; O70 9.62 6.81 14.81; Si72 8.58 5.59 14.46; Si79 11.22 6.60 14.88; O80 12.04 7.94 15.33; O96 11.61 5.35 15.81; F138 10.18 7.38 17.58; H139 9.23 7.70 17.39; N140 7.82 8.09 17.11; H141 7.72 8.84 16.43; H142 7.37 7.26 16.72; H143 7.31 8.37 17.94", "saddle 1": "O68 11.69 6.29 13.41; O70 9.60 6.82 14.72; Si72 8.61 5.57 14.40; Si79 11.20 6.67 15.00; O80 12.09 8.00 15.35; O96 11.66 5.32 15.77; F138 10.43 7.22 17.04; H139 9.31 7.63 17.00; N140 8.13 7.98 16.96; H141 7.97 8.75 16.31; H142 7.60 7.16 16.61; H143 7.77 8.25 17.87", "saddle 2": "O68 11.78 6.01 13.56; O70 9.80 6.97 14.76; Si72 8.76 5.74 14.46; Si79 11.85 6.25 15.24; O80 12.31 7.81 15.54; O96 13.18 5.32 15.48; F138 11.00 5.74 16.49; H139 9.27 8.65 17.38; N140 8.68 8.41 16.59; H141 9.43 7.62 15.51; H142 7.98 7.74 16.89; H143 8.20 9.25 16.27", "the path's end": "O68 11.93 5.93 13.75; O70 9.20 7.22 14.70; Si72 8.47 5.80 14.48; Si79 12.21 6.17 15.38; O80 12.50 7.75 15.65; O96 13.44 5.23 15.78; F138 11.00 5.78 16.31; H139 8.91 8.66 17.72; N140 8.34 8.43 16.92; H141 9.00 7.68 15.58; H142 7.62 7.78 17.21; H143 7.88 9.28 16.59"}, "run_times": ["search for the lowest product with the learned potential PET-MAD and D3(BJ), 2 runs (139 to 143 atoms): 751 to 1,367 s each on 16 vCPUs (AMD EPYC, Intel Xeon).", "search for the step's paths with the learned potential PET-MAD and D3(BJ) (143 atoms): 13,847 s on 16 vCPUs (AMD EPYC).", "starts for a second search with the learned potential PET-MAD and D3(BJ) (143 atoms): 648 s on 8 vCPUs (AMD EPYC).", "searches for saddles and their ends with a learned potential, and not DFT (143 atoms): 193 s on one shared H100.", "single points on a second search's paths with the learned potential PET-MAD and D3(BJ) (143 atoms): 350 s on 4 vCPUs (AMD EPYC).", "first guesses at the step's saddles with the learned potential PET-MAD and D3(BJ) (139 atoms): 361 s on 16 vCPUs (Intel Xeon).", "relaxations with a learned potential, and not DFT (139 atoms): 67 s on one shared H100.", "checks of the proposed structures with the learned potential PET-MAD and D3(BJ) (139 atoms): 45 s on 8 vCPUs (AMD EPYC).", "search for adsorbed complexes with the learned potential PET-MAD and D3(BJ), 2 runs (143 atoms): 1,099 to 1,116 s each on 16 vCPUs (AMD EPYC, Intel Xeon).", "single points of a molecule or a capped cluster in HSE06-D3(BJ), ωB97M-V, r²SCAN+rVV10, in a triple-zeta basis, in PySCF, 9 runs (2 to 18 atoms): 8 to 144 s each on 8 vCPUs (AMD EPYC).", "CCSD(T) of a molecule or a capped cluster in a triple-zeta basis, with MP2 in a quadruple-zeta one, in PySCF, 4 runs (2 to 12 atoms): 7 to 135 s each on 8 vCPUs (AMD EPYC).", "CCSD(T) of a molecule or a capped cluster in a triple-zeta basis, with MP2 in a quadruple-zeta one, in PySCF, 5 runs (14 to 18 atoms): 165 to 464 s each on 16 vCPUs (AMD EPYC, Intel Xeon)."]}